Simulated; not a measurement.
{"formula": "LaAsTe", "space_group": "Pnma", "property": "surface energy and band edges", "of": {"face": "(1 0 1)", "termination": "LaTe, with Te at 1.13 Å beneath it as cut"}, "method": {"name": "r²SCAN+rVV10 on a slab, with HSE06 for the band edges that are marked so", "program": "dft", "known_error": "In our tests on ten faces, ionisation energies were on average 0.4 eV off in HSE06 and 0.8 in r²SCAN, and up to 1.1 and 1.7 too low (MgO), and seven faces' affinities 0.3 and 0.4 eV off on average, and up to 0.9 and 1.2; the surface energy is untested."}, "notes": ["The cut breaks 11.0 La–Te (3.25 to 3.34 Å) and 3.7 La–As (3.34 Å) bonds per nm², for the two new faces together.", "The slab is bare and stoichiometric. A learned potential (PET-OMat) chose its cut and starting positions, from which r²SCAN+rVV10 relaxed it, with its middle held. A reconstruction may have been missed.", "The values leave out spin–orbit coupling."], "caution": "The crystal's structure or ground state is in some doubt; see the notes after the results.", "structure": {"cell": {"a": 7.902, "b": 4.179, "c": 10.343}, "sites": [["La", "4c", 0.2233, 0.25, 0.1559], ["As", "4c", 0.0879, 0.25, 0.4615], ["Te", "4c", 0.0919, 0.25, 0.8491]], "relaxed_in": "r²SCAN+rVV10", "starting_structure": "a measured one from the Crystallography Open Database", "slab": {"atoms": 36, "thickness_A": 18.8, "surface_cell": {"a": 4.18, "b": 13.02, "gamma": 90.0}}}, "values": {"surface_energy_J_per_m2": 0.85, "ionisation_energy_eV": 4.09, "electron_affinity_eV": 3.86, "ionisation_energy_hse06_eV": 4.15, "electron_affinity_hse06_eV": 3.71, "gap_at_face_eV": 0.22, "tensile_surface_stress_averaged_over_directions_N_per_m": 0.5, "outer_atoms_move_out_from_slab_middle_A": {"La": -0.28, "Te": 0.1}}, "ground_state": {"method": "r²SCAN+rVV10", "program": "dft", "energy_above_hull_meV_per_atom": 0, "magnetic_order": "none"}, "notes_on_the_results": {"notes": ["The remaining notes are on the crystal's structure and ground state.", "In r²SCAN+rVV10, a gap as narrow as this crystal's is often half the real one, or less."]}, "run_times": {"this_property": ["The learned potential PET-OMat, first guess at the structure, which DFT may not use (12 atoms): 10 s on 4 vCPUs (AMD EPYC).", "The learned potential PET-OMat, screening and relaxations of candidate slabs, 3 runs (at most 128 atoms): from 32 s (1 face) to 4.2 min (14 faces) on 16 vCPUs, summing to 5.8 min.", "r²SCAN+rVV10 relaxation in a fixed cell, 6 runs (cell with vacuum): from 25 s (24 atoms, 12 k-points, 5 steps) to 4.6 min (72 atoms, 10 k-points, 6 steps) on 16 vCPUs (AMD EPYC), summing to 9.9 min.", "r²SCAN+rVV10 relaxation in a fixed cell (120 atoms, 10 k-points, cell with vacuum, 7 steps): 9.1 min on 32 vCPUs (AMD EPYC).", "r²SCAN+rVV10 single point, 14 runs: from 15 s (24 atoms, 64 k-points) to 7.5 min (120 atoms, 21 k-points, cell with vacuum) on 16 vCPUs (AMD EPYC), summing to 34 min.", "r²SCAN+rVV10 single point, 5 runs: from 23 s (12 atoms, 112 k-points) to 31 s (24 atoms, 12 k-points, cell with vacuum) on 4 vCPUs (AMD EPYC), summing to 2.3 min.", "r²SCAN+rVV10 single point with band energies, 2 runs (36 atoms, cell with vacuum): 57 s (21 k-points, bands at 21 k-points) and 96 s (28 k-points, bands at 26 k-points) on 16 vCPUs (AMD EPYC).", "r²SCAN+rVV10 single point with band energies, 2 runs (12 atoms, bands at 1 k-point): 13 s (72 k-points) and 15 s (48 k-points) on 4 vCPUs (AMD EPYC).", "HSE06 single point with band energies, 2 runs (12 atoms, 48 k-points): 38 s (bands at 1 k-point) and 57 s (bands at 4 k-points) on 16 vCPUs (AMD EPYC).", "HSE06 single point, 2 runs (24 atoms, cell with vacuum): 77 s (8 k-points) and 1.8 min (12 k-points) on 16 vCPUs (AMD EPYC).", "HSE06 single point (72 atoms, 6 k-points, cell with vacuum): 5.3 min on 32 vCPUs (AMD EPYC).", "Together these used 23 vCPU-hours.", "These runs were for 4 cuts of its faces together."]}}